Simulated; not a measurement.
{"formula": "C8H13CdCl2N5O4", "space_group": "P-1", "property": "point defect", "of": {"defect": "H vacancy", "site_is_one_of": [["H", "2i", 0.0154, 0.877, 0.1491], ["H", "2i", 0.1214, 0.0306, 0.4074], ["H", "2i", 0.1812, 0.8823, 0.7234], ["H", "2i", 0.2077, 0.7138, 0.4654], ["H", "2i", 0.1946, 0.2693, 0.2458], ["H", "2i", 0.2836, 0.0068, 0.1957], ["H", "2i", 0.3109, 0.9409, 0.585], ["H", "2i", 0.3397, 0.9633, 0.3774], ["H", "2i", 0.3271, 0.8681, 0.8693], ["H", "2i", 0.3589, 0.0932, 0.8532], ["H", "2i", 0.3927, 0.0845, 0.0601], ["H", "2i", 0.4029, 0.5684, 0.3087], ["H", "2i", 0.4716, 0.3467, 0.3156]]}, "method": {"name": "HSE06 supercell at one k-point, with the atoms held where r²SCAN+rVV10 left them after a search in PBEsol, and corrected for its size", "program": "VASP 6.6.1, with our DFT code for the band gap and the permittivities, and pydefect 0.10.1 for the correction"}, "notes": ["Only the nearest neighbours are listed, so longer bonds may be left out.", "The remaining notes are on the crystal's structure and ground state.", "The gap in r²SCAN+rVV10 is typically 20 to 30% too narrow, by our tests."], "caution": "Some of these results are doubtful; see the notes after them.", "structure": {"cell": {"a": 7.259, "b": 7.752, "c": 12.328, "alpha": 85.18, "beta": 75.62, "gamma": 79.28}, "sites": [["Cd", "2i", 0.2238, 0.4909, 0.0576], ["C", "2i", 0.0335, 0.2093, 0.7803], ["C", "2i", 0.0781, 0.6003, 0.6139], ["C", "2i", 0.0795, 0.4342, 0.6707], ["C", "2i", 0.2013, 0.2907, 0.6156], ["C", "2i", 0.2748, 0.9697, 0.6735], ["C", "2i", 0.3164, 0.4438, 0.4617], ["C", "2i", 0.3818, 0.0933, 0.1494], ["C", "2i", 0.4223, 0.9597, 0.8266], ["O", "2i", 0.0215, 0.2554, 0.3536], ["O", "2i", 0.2163, 0.9242, 0.4087], ["O", "2i", 0.3087, 0.2703, 0.1816], ["O", "2i", 0.4489, 0.95, 0.7072], ["N", "2i", 0.024, 0.6204, 0.226], ["N", "2i", 0.1689, 0.1478, 0.687], ["N", "2i", 0.2031, 0.5934, 0.5087], ["N", "2i", 0.3218, 0.2873, 0.5143], ["N", "2i", 0.4287, 0.4596, 0.3578], ["H", "2i", 0.0154, 0.877, 0.1491], ["H", "2i", 0.1214, 0.0306, 0.4074], ["H", "2i", 0.1812, 0.8823, 0.7234], ["H", "2i", 0.2077, 0.7138, 0.4654], ["H", "2i", 0.1946, 0.2693, 0.2458], ["H", "2i", 0.2836, 0.0068, 0.1957], ["H", "2i", 0.3109, 0.9409, 0.585], ["H", "2i", 0.3397, 0.9633, 0.3774], ["H", "2i", 0.3271, 0.8681, 0.8693], ["H", "2i", 0.3589, 0.0932, 0.8532], ["H", "2i", 0.3927, 0.0845, 0.0601], ["H", "2i", 0.4029, 0.5684, 0.3087], ["H", "2i", 0.4716, 0.3467, 0.3156], ["Cl", "2i", 0.0318, 0.7177, 0.9451], ["Cl", "2i", 0.4901, 0.6517, 0.0994]], "relaxed_in": "r²SCAN+rVV10", "starting_structure": "a measured one from the Crystallography Open Database"}, "values": {"host_band_gap_eV": 4.45, "stable_charges": [1, -1], "transition_levels": [{"charges": "+1/-1", "above_valence_band_eV": 2.25, "below_conduction_band_eV": 2.2}]}, "ground_state": {"method": "r²SCAN+rVV10", "program": "our DFT code", "energy_above_hull_meV_per_atom": 163, "magnetic_order": "none"}, "notes_on_the_results": {"notes": ["Charges from +3 to −1 were calculated, in a supercell of 132 atoms whose images lie 9.6 Å apart. There, at one mean-value k-point, away from Γ, VASP relaxed eleven defect structures with PBEsol, and then, with r²SCAN+rVV10, the best at each charge that the defect held. A relaxation stops, often at its first step in the second functional, once it is predicted to gain under 4 meV more in the first or 8 meV in the second, and that gain is counted. One that runs out of steps may have up to 50 meV left. The size correction (after Kumagai and Oba) uses a static permittivity of 3.9 to 5.0 by axis. Of the 13 sites that H has, only three were calculated.", "VASP then ran HSE06 on three of the defect's structures and on the perfect cell, with the atoms held. Those are the states that were stable in r²SCAN or might become so, and the hybrid hasn't tested any other charge. The valence-band top is the perfect cell's highest level, moved by r²SCAN's step from its k-point to the true top, and the gap of 4.5 eV is HSE06's by our DFT code.", "As the Fermi level rises through the gap, the defect's charge goes from +1 to −1. (+1/−1) lies 2.25 eV above the valence-band top and 2.20 eV below the conduction-band bottom. It takes more than one electron at once (negative U), and there the charge 0 lies 0.33 eV higher.", "Counting from the valence-band top, the study from r²SCAN+rVV10's energies, in the same gap, has (+1/−1) at 2.05 eV.", "At a charge of +1, one Cl atom nearby moves 2.3 Å, into the empty site, and then has 1 C at 1.68 Å. At a charge of −1, its nearest C (at first 1.08 Å away) moves about 0.05 Å inwards.", "At a charge of +1, HSE06 leaves a force of 0.9 eV/Å, net of any in the perfect cell, on an atom, so that state might gain up to some tenths of an eV by relaxing.", "It didn't settle on every site, so a lower one may have been missed.", "HSE06 often makes so wide a gap too narrow, by a few tenths of an eV or, in the widest, by over 2 eV, so levels may lie further from one edge or both than is given, and one just inside the true gap may be missed."], "on_the_method": {"known_error": "This sort of defect wasn't checked systematically, but donors' levels deeper than 0.1 eV were 0.3 eV from measured ones on average, and anion vacancies' 0.5 eV."}}, "run_times": {"this_property": ["Our DFT code, r²SCAN single point, 2 runs (66 atoms): 11 s (18 k-points) and 28 s (75 k-points) on 16 vCPUs (AMD EPYC).", "Our DFT code, r²SCAN single point with band energies, 3 runs (66 atoms): from 13 s (18 k-points, bands at 15 k-points) to 38 s (18 k-points, bands at 94 k-points) on 16 vCPUs, summing to 84 s.", "Our DFT code, HSE06 single point (66 atoms, 12 k-points): 2.3 min on 32 vCPUs (Intel Xeon).", "Our DFT code, r²SCAN DFPT Γ-point phonons, permittivity and Born charges with their ground state (66 atoms, 18 k-points, further k-points of its own for the field's response): 6.0 min on 16 vCPUs (Intel Xeon).", "pydefect, finite-size charge corrections, 11 runs: 2 to 3 s each on 4 vCPUs, summing to 27 s.", "Its runs, timed or not, include those on the perfect crystal, and the semilocal search for the defect's structures."]}}